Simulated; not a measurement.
{"formula": "LiScO2", "space_group": "I4_1/amd", "property": "point defect", "of": {"defect": "Mg on Sc's site"}, "method": {"name": "HSE06 supercell at one k-point, with the atoms held where r²SCAN left them after a search in PBEsol, and corrected for its size", "program": "VASP 6.6.1, with our DFT code for the band gap and the permittivities, and pydefect 0.10.1 for the correction", "known_error": "Only two deep acceptors' levels were checked, which were 0.06 and 0.13 eV deeper than measured; it binds localised holes less deeply than our study in r²SCAN, by up to 2 eV in the widest gaps."}, "notes": ["Charges from +1 to −1 were calculated, in a supercell of 96 atoms whose images lie 10.0 Å apart. There, at one mean-value k-point, away from Γ, VASP relaxed nine defect structures with PBEsol, and then, with r²SCAN, the best at each charge that the defect held. A relaxation stops, often at its first step in the second functional, once it is predicted to gain under 4 meV more in the first or 8 meV in the second, and that gain is counted. One that runs out of steps may have up to 50 meV left. The size correction (after Kumagai and Oba) uses a static permittivity of 17 to 35 by axis.", "This Mg has no valence electron left to give once the defect's charge is −1, so at +1 the further holes are on the host's atoms. Only the nearest neighbours are listed, so longer bonds may be left out.", "The remaining notes are on the crystal's structure and ground state.", "The gap in r²SCAN is typically 20 to 30% too narrow, by our tests."], "caution": "Some of these results are doubtful; see the notes after them.", "values": {"host_band_gap_eV": 5.75, "stable_charges": null, "transition_levels": [{"charges": "+1/-1", "above_valence_band_eV": null, "below_conduction_band_eV": null}]}, "structure": {"origin_choice": 2, "cell": {"a": 4.18, "c": 9.277}, "sites": [["Li", "4a", 0, 0.75, 0.125], ["Sc", "4b", 0, 0.25, 0.375], ["O", "8e", 0, 0.25, 0.1461]], "relaxed_in": "r²SCAN", "starting_structure": "a calculated one from the Materials Project"}, "ground_state": {"method": "r²SCAN", "program": "our DFT code", "energy_above_hull_meV_per_atom": 0, "magnetic_order": "none"}, "notes_on_the_results": {"notes": ["VASP then ran HSE06 on three of the defect's structures and on the perfect cell, with the atoms held. Those are the states that were stable in r²SCAN or might become so, and the hybrid hasn't tested any other charge. The valence-band top is the perfect cell's highest level, moved by r²SCAN's step from its k-point to the true top, and the gap of 5.8 eV is HSE06's by our DFT code.", "As the Fermi level rises through the gap, the defect's charge seems to go from +1 to −1. (+1/−1) isn't settled: at a charge of 0, the study in r²SCAN, with self-interaction taken out, traps its hole, and the hybrid binds it less than that study does, and by under 0.6 eV if at all, on a structure from that study. Whatever that state's energy, the charges +1 and −1 cross 0.46 eV above the valence-band top and 5.30 eV below the conduction-band bottom, so the acceptor level is at least that deep. The charge of +1 may not be stable at all, since the state at a charge of 0 may lie lower.", "Counting from the valence-band top, the study from r²SCAN's energies, in the same gap, has (0/−1) at 0.91 eV. That study's energy at a charge of 0 isn't plain r²SCAN's, whose self-interaction tends to spread a carrier. The trapped hole's energy is taken from its orbital, as calculated in the same structure without that carrier.", "At a charge of −1, it has 6 O at 2.09 to 2.12 Å, where Sc had 6 O at 2.11 Å. At a charge of +1, it has 6 O at 1.96 to 2.17 Å, where Sc had 6 O at 2.11 Å, and 2 O atoms have moved 0.7 Å off their sites, and two O have formed a bond of 1.57 Å.", "At a charge of +1, HSE06 leaves a force of 0.8 eV/Å, net of any in the perfect cell, on an atom, so that state might gain up to some tenths of an eV by relaxing. With self-interaction taken out, the study in r²SCAN traps a hole 0.91 eV from the valence-band top, at a charge of 0. Methods can differ by half an eV or more on such a carrier, even on one structure.", "These further numbers aren't settled. A state at a charge of 0 isn't counted, since a carrier is bound less than in r²SCAN with its self-interaction taken out. If it is counted, then by HSE06's own states, at +1, 0 and −1, the metastable (0/−1) lies 0.44 eV above the valence-band top.", "No starting structure put a second hole into the first one's distortion, so a state with two may lie lower than any here, which would deepen its level or add one.", "HSE06 often makes so wide a gap too narrow, by a few tenths of an eV or, in the widest, by over 2 eV, so levels may lie further from one edge or both than is given, and one just inside the true gap may be missed.", "The remaining notes are on the crystal's structure and ground state.", "Learned potentials relaxed some other structures of this formula and put them higher, and DFT didn't calculate them, so one may still be lower."]}, "run_times": {"this_property": ["Our DFT code, r²SCAN single point (8 atoms, 128 k-points): 4 s on 4 vCPUs (Intel Xeon 6975P-C).", "Our DFT code, HSE06 single point with band energies (8 atoms, 75 k-points, bands at 2 k-points): 14 s on 16 vCPUs (Intel Xeon).", "Our DFT code, r²SCAN single point with band energies (8 atoms, 245 k-points, bands at 4 k-points): 10 s on 4 vCPUs (Intel Xeon).", "Our DFT code, r²SCAN DFPT Γ-point phonons, permittivity and Born charges with their ground state (8 atoms, 128 k-points, further k-points of its own for the field's response): 22 s on 4 vCPUs (AMD EPYC).", "pydefect, finite-size charge corrections, 16 runs: 2 to 8 s each on 4 vCPUs (AMD EPYC), summing to 49 s.", "Its runs, timed or not, include those on the perfect crystal, and the semilocal search for the defect's structures."]}}